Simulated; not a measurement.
{"formula": "Ta2RuPd", "space_group": "P4/mmm", "property": "Bader charges", "method": {"name": "r²SCAN, with Bader's analysis of the density", "program": "our DFT code", "known_error": "In our tests on over 100 crystals, our DFT code's and VASP's mean charges of an element differed by 0.01 e in the median, and by about 0.3 e at most, in perchlorates, where our DFT code's match a calculation with all the electrons."}, "notes": ["A Bader charge is not an oxidation state: in a salt it's usually smaller, and in an alloy it also counts how the atoms share the space.", "Our own script averages the atoms' charges, and gives any maximum of the density on a bond between two like atoms of a non-metal or metalloid to those atoms.", "Electrons between the atoms, as in an electride, count as an atom's unless the density has a maximum there.", "The values leave out spin–orbit coupling."], "values": {"mean_charges_e": {"Ta": 1.03, "Ru": -1.12, "Pd": -0.94}, "mean_basin_volumes_Å3": {"Ta": 14.3, "Ru": 17.1, "Pd": 18.4}}, "structure": {"cell": {"a": 2.903, "c": 7.597}, "sites": [["Ta", "2g", 0, 0, 0.2342], ["Ru", "1c", 0.5, 0.5, 0], ["Pd", "1d", 0.5, 0.5, 0.5]], "relaxed_in": "r²SCAN", "starting_structure": "a calculated one from the Alexandria database"}, "ground_state": {"method": "r²SCAN", "program": "our DFT code", "energy_above_hull_meV_per_atom": 130, "magnetic_order": "none"}, "run_times": {"this_property": ["Our DFT code, r²SCAN single point with Bader charges (4 atoms, 3,072 k-points): 35 s on 4 vCPUs (Intel Xeon)."]}}